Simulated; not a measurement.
{"material": "Pnma Co₂Si(001) on Pmc2₁ ScAlN₂(100) [wurtzite (11-20)]", "family": "metals on semiconductors and insulators", "design": {"substrate": "ScAlN2", "film": "Co2Si", "fit": 1}, "method": "One abrupt interface between two stoichiometric slabs in vacuum, at 0 K, with the film strained to the substrate. Indices are on the axes of each space group's standard setting. Each crystal was relaxed beforehand in r²SCAN+rVV10 in VASP. The learned potential PET-MAD ranked its faces and endings, and with D3 chose the arrangement, and but for magnetic metals and some other magnets set the film's thinning and inner displacements and each slab's far face, which DFT holds as they are. r²SCAN+rVV10 in our DFT code (PAW, 480 eV, dipole correction) relaxed up to 6 Å on each side of the interface, and the same atoms of each slab alone, for up to three pairs of endings. The values are those of the pair with the highest work of separation less the cost of its two cuts, which is the potential's less what the bare slabs gain in DFT. Band edges are those of the unstrained bulk crystals in HSE06, plus any spin–orbit shift from r²SCAN in VASP, lined up by the atoms' potentials in each slab's middle, and followed to the interface along any field there.", "check_against_measurements": {"summary": "The barriers were compared with published measurements on 249 pairs, whatever face was measured and with a pair's two barriers related by its measured gap, and were 0.45 eV off for electrons and 0.53 for holes (root mean square), with the largest misses on wide gaps. Their differences between two substrates under one metal beat predicting none, though for electrons only narrowly without the gaps of over 5 eV, but those between two metals on one substrate didn't: they were 0.44 eV off against 0.38, though 70% of those measured at 0.2 eV or more had the right sign. The works were compared with those of 62 pairs, mostly from liquid drops on ceramics or glass and then raised by 28% (the median by which the solid metals' calculated surface energies exceed their liquids' measured surface tensions), and were 0.76 J/m² too high on average, most of all on nitrides, SiC and diamond, and their differences were worse than predicting none (1.04 against 0.54 J/m²). The dipole is unchecked. Where two metals' barriers were calculated to differ by 0.65 eV or more, the measured difference was typically a third of that, so a ranking of metals is the calculation's, and may not hold in real contacts. The 25 electron barriers that were calculated at 0.6 eV or less, with 1.5 eV or more for holes, were 0.5 eV too low on average. About a fifth of the library was added after this comparison: most of its magnets, ordered alloys and semimetals, every crystal of over 24 atoms, and those with Pr, Nd or a noble gas. Eleven electron barriers with those metals, seven of them Cr's, were then 0.77 eV off, or 0.43 without Cr on BN, which was 2.2 eV too low. Three more were stopped unfinished.", "properties": {"electron barrier": {"bar": "missed, with an error in a change of substrate of 0.63 eV, against a bar of 0.40 and 1.31 for predicting no change", "least_change_taken_as_resolved": "0.65 eV"}, "hole barrier": {"bar": "missed, with an error in a change of substrate of 0.80 eV, against a bar of 0.40 and 1.71 for predicting no change", "least_change_taken_as_resolved": "0.8 eV"}}, "failed": {"a barrier's change between two metals on one substrate": "an error of 0.44 eV, against a bar of 0.40 and 0.38 for predicting no change", "work of separation": "an error in a change of 1.04 J/m², against a bar of 0.45 and 0.54 for predicting no change"}}, "known_limit": "Against measurements of liquid metals on crystals with a gap, this method's works of separation did worse than predicting no change. They are those of ideal, clean faces, and can be many times the measured ones, above all on diamond, SiC and nitrides.", "warnings": ["Under this face, ScAlN₂'s ordered cell has planes with unlike shares of Sc and Al, where a random alloy's are alike. So its bare levels and the values belong to this ordering and ending, and needn't be the alloy's.", "Co₂Si is taken to have no magnetic order, and so has no spin here, whether or not r²SCAN would give it a moment.", "ScAlN₂ is a small ordered cell, which stands for a crystal whose mixed atoms are usually disordered. Its gap and band edges may differ from a random one's by a few tenths of an eV.", "Nothing tests how far the two crystals would react in time, or whether this interface could be grown. Other faces, endings or oxygen contents can give very different values."], "substrate": {"formula": "ScAlN2", "space_group": "Pmc2_1", "lattice_lengths_A": [3.322, 5.916, 4.934], "face": "(100)", "cells_in_the_ending": 1, "outer_planes_before_relaxing": "Al₂N₂, Sc₂N₂ at 1.7 Å", "on_the_relaxed_bare_face": "each element's outermost atom lies at a depth of 0.0 Å for N, 0.3 Å for Al and 1.6 Å for Sc", "hse06_gap_eV": 4.21, "r2scan_rvv10_gap_without_spin_orbit_coupling_eV": 3.37, "spin_orbit_coupling_included": false, "bare_ionisation_energy_eV": 6.83, "bare_electron_affinity_eV": 2.62}, "film": {"formula": "Co2Si", "space_group": "Pnma", "lattice_lengths_A": [4.798, 3.659, 6.982], "face": "(001)", "cells_in_the_ending": 1, "outer_planes_before_relaxing": "CoSi, Co at 1.1 Å, Co at 1.5 Å, CoSi at 2.4 Å", "on_the_relaxed_bare_face": "each element's outermost atom lies at a depth of 0.0 Å for Co and 0.2 Å for Si", "note": "The lattice lengths are the unstrained crystal's, and the bare levels the strained film's.", "bare_work_function_eV": 4.69}, "fit": "5 cells of Co₂Si(001) on 3 of ScAlN₂(100), with [100] along [001], in 87.6 Å² and 264 atoms; the film is strained by +2.8% and −3.0% in the plane and +0.7% along its normal", "values": {"electron_barrier_eV": 1.74, "hole_barrier_eV": 2.47, "work_of_separation_J_per_m2": 2.04, "shortest_distance_across_A": 1.82, "interface_dipole_eV": 0.33}, "standard_errors": {"work_of_separation_J_per_m2": 0.03, "electron_barrier_eV": 0.34, "hole_barrier_eV": 0.34, "interface_dipole_eV": 1.12, "shortest_distance_across_A": 0.02}, "definitions": {"electron_barrier_eV": "The substrate's conduction edge less the Fermi level.", "hole_barrier_eV": "The Fermi level less the substrate's valence edge.", "work_of_separation_J_per_m2": "The energy to part the interface into two relaxed slabs, with the film still strained.", "shortest_distance_across_A": "The shortest distance between an atom of the substrate and one of the film.", "interface_dipole_eV": "How far joining raises the film's levels against the substrate's, from where a common vacuum level puts them.", "standard_errors": "Rough allowances for tied endings, a field in a slab, charge in r²SCAN's bands or a semimetal's gap on the k-mesh. They aren't statistical, and leave out the method's own error."}, "search": ["the learned potential PET-MAD, with D3's dispersion, relaxed 32 placings of 2 pairs of endings, and has a work of separation of 2.21 J/m² for this one", "ScAlN₂ ends, before relaxing and in one cell of its face, in Al₂N₂, Sc₂N₂ at 1.7 Å", "Co₂Si ends, before relaxing and in one cell of its face, in CoSi, Co at 1.1 Å, Co at 1.5 Å, CoSi at 2.4 Å", "ScAlN₂'s indices are on its ordered cell's axes, and its (100) is the (11-20) face of its parent wurtzite"], "other_endings": ["in the same DFT with ScAlN₂ ending in Sc₂N₂, Al₂N₂ at 1.7 Å, which ranks 0.06 J/m² behind: electron barrier 2.41 eV, hole barrier 1.80 eV, dipole +2.57 eV and work of separation 1.98 J/m², with a bare ionisation energy of 3.92 eV for ScAlN₂ and Co–N nearest across (its joined cell's furthest atom, of Co, moved 1.25 Å; less sure, for states deep in a bare slab's gap and a rearranged joined cell)", "another pair of endings ties with the first, in this ranking or in the potential's alone, so its values could have come first"], "bonding": "shortest distance across 1.82 Å (Si–N, the film's atom first); contacts within 1.17 times their covalent radii and 0.7 Å of both atoms' shortest: Si–N 3.4 per nm² at 1.82–1.92 Å, Co–N 5.7 per nm² at 1.88–2.13 Å, Co–Al 9.1 per nm² at 2.23–2.77 Å, Si–Al 2.3 per nm² at 2.46–2.51 Å", "structure": {"cell_A": [[4.934, 0.0, 0.0], [0.0, 17.747, 0.0], [0.0, 0.0, 46.08]], "symbols": "Sc Sc N N Al Al N N Sc Sc N N Al Al N N Sc Sc N N Al Al N N Sc Sc N N Al Al N N Sc Sc N N Al Al N N Sc Sc N N Al Al N N Sc Sc N N Al Al N N Sc Sc N N Al Al N N Sc Sc N N Al Al N N Sc Sc N N Al Al N N Sc Sc N N Al Al N N Sc Sc N N Al Al N N Sc Sc N N Al Al N N Sc Sc N N Al Al N N Sc Sc N N Al Al N N Sc Sc N N Al Al N N Sc Sc N N Al Al N N Sc Sc N N Al Al N N Co Si Co Co Si Co Co Si Co Co Si Co Co Si Co Co Si Co Co Si Co Co Si Co Co Si Co Co Si Co Co Si Co Co Si Co Co Si Co Co Si Co Co Si Co Co Si Co Co Si Co Co Si Co Co Si Co Co Si Co Co Si Co Co Si Co Co Si Co Co Si Co Co Si Co Co Si Co Co Si Co Co Si Co Co Si Co Co Si Co Co Si Co Co Si Co Co Si Co Co Si Co Co Si Co Co Si Co Co Si Co Co Si Co Co Si Co Co Si Co", "substrate_atoms": 144, "positions_from_the_learned_potential_A": [[4.9, 4.91, 6.71], [2.43, 1.01, 6.7], [2.08, 4.94, 6.84], [4.54, 0.98, 6.84], [2.52, 3.93, 8.38], [0.05, 1.99, 8.38], [4.42, 3.79, 8.34], [1.95, 2.12, 8.34], [4.92, 4.88, 10.05], [2.45, 1.04, 10.04], [2.15, 4.83, 10.07], [4.62, 1.09, 10.07], [2.56, 3.9, 11.71], [0.09, 2.01, 11.71], [4.44, 3.78, 11.71], [1.97, 2.13, 11.71], [4.93, 4.88, 13.37], [2.46, 1.04, 13.37], [2.16, 4.83, 13.37], [4.63, 1.09, 13.37], [2.56, 3.9, 15.03], [0.09, 2.01, 15.03], [4.44, 3.78, 15.03], [1.97, 2.13, 15.03], [4.93, 4.88, 16.69], [2.46, 1.04, 16.69], [2.16, 4.83, 16.69], [4.63, 1.09, 16.69], [2.56, 3.9, 18.35], [0.09, 2.01, 18.35], [4.44, 3.78, 18.35], [1.97, 2.13, 18.35], [4.93, 4.88, 20.01], [2.46, 1.04, 20.01], [2.16, 4.83, 20.01], [4.63, 1.09, 20.01], [2.54, 3.92, 21.67], [0.08, 2.05, 21.6], [4.43, 3.82, 21.74], [1.97, 2.12, 21.73], [4.89, 4.94, 23.41], [2.44, 1.0, 23.38], [2.11, 4.9, 23.32], [4.56, 1.09, 23.21], [2.49, 4.02, 24.95], [0.05, 2.15, 24.62], [4.33, 3.83, 25.14], [1.85, 2.23, 24.99], [4.9, 10.83, 6.71], [2.43, 6.93, 6.7], [2.08, 10.85, 6.84], [4.54, 6.9, 6.84], [2.52, 9.85, 8.38], [0.05, 7.9, 8.38], [4.42, 9.71, 8.34], [1.95, 8.04, 8.34], [4.92, 10.79, 10.05], [2.45, 6.95, 10.04], [2.15, 10.75, 10.07], [4.62, 7.0, 10.07], [2.56, 9.82, 11.71], [0.09, 7.93, 11.71], [4.44, 9.7, 11.71], [1.97, 8.05, 11.71], [4.93, 10.79, 13.37], [2.46, 6.95, 13.37], [2.16, 10.75, 13.37], [4.63, 7.0, 13.37], [2.56, 9.82, 15.03], [0.09, 7.93, 15.03], [4.44, 9.7, 15.03], [1.97, 8.05, 15.03], [4.93, 10.79, 16.69], [2.46, 6.95, 16.69], [2.16, 10.75, 16.69], [4.63, 7.0, 16.69], [2.56, 9.82, 18.35], [0.09, 7.93, 18.35], [4.44, 9.7, 18.35], [1.97, 8.05, 18.35], [4.93, 10.79, 20.01], [2.46, 6.95, 20.01], [2.16, 10.75, 20.01], [4.63, 7.0, 20.01], [2.56, 9.77, 21.61], [0.09, 7.91, 21.68], [4.44, 9.68, 21.66], [1.98, 7.99, 21.77], [4.93, 10.77, 23.31], [2.44, 7.0, 23.51], [2.12, 10.76, 23.21], [4.6, 6.99, 23.34], [2.58, 9.89, 24.75], [4.91, 7.73, 25.1], [4.36, 9.5, 24.78], [1.84, 8.23, 25.31], [4.9, 16.74, 6.71], [2.43, 12.84, 6.7], [2.08, 16.77, 6.84], [4.54, 12.81, 6.84], [2.52, 15.76, 8.38], [0.05, 13.82, 8.38], [4.42, 15.62, 8.34], [1.95, 13.96, 8.34], [4.92, 16.71, 10.05], [2.45, 12.87, 10.04], [2.15, 16.66, 10.07], [4.62, 12.92, 10.07], [2.56, 15.73, 11.71], [0.09, 13.84, 11.71], [4.44, 15.62, 11.71], [1.97, 13.96, 11.71], [4.93, 16.71, 13.37], [2.46, 12.87, 13.37], [2.16, 16.66, 13.37], [4.63, 12.92, 13.37], [2.56, 15.73, 15.03], [0.09, 13.84, 15.03], [4.44, 15.62, 15.03], [1.97, 13.96, 15.03], [4.93, 16.71, 16.69], [2.46, 12.87, 16.69], [2.16, 16.66, 16.69], [4.63, 12.92, 16.69], [2.56, 15.73, 18.35], [0.09, 13.84, 18.35], [4.44, 15.62, 18.35], [1.97, 13.96, 18.35], [4.93, 16.71, 20.01], [2.46, 12.87, 20.01], [2.16, 16.66, 20.01], [4.63, 12.92, 20.01], [2.55, 15.72, 21.63], [0.09, 13.85, 21.61], [4.43, 15.62, 21.68], [1.96, 13.96, 21.69], [4.91, 16.72, 23.33], [2.47, 12.81, 23.3], [2.11, 16.63, 23.29], [4.59, 12.88, 23.21], [2.52, 15.58, 24.82], [0.03, 13.84, 24.75], [4.36, 15.56, 24.89], [1.91, 13.77, 25.06], [1.05, 11.18, 39.38], [3.63, 11.19, 39.2], [2.33, 12.96, 38.43], [4.77, 12.96, 38.08], [1.01, 11.19, 37.17], [3.38, 11.18, 36.9], [1.73, 12.96, 36.05], [4.04, 12.96, 35.75], [0.28, 11.18, 34.95], [2.75, 11.18, 34.51], [1.55, 12.96, 33.76], [4.18, 12.96, 33.45], [0.92, 11.19, 32.55], [3.54, 11.18, 32.24], [2.35, 12.96, 31.47], [4.83, 12.95, 31.06], [1.09, 11.18, 30.24], [3.35, 11.18, 29.93], [1.75, 12.99, 29.03], [4.1, 13.0, 28.89], [0.24, 11.22, 28.0], [2.58, 11.14, 27.43], [1.41, 13.03, 26.72], [3.93, 12.88, 26.67], [1.05, 14.73, 39.38], [3.63, 14.73, 39.2], [2.33, 16.51, 38.43], [4.77, 16.51, 38.08], [1.01, 14.73, 37.17], [3.38, 14.73, 36.9], [1.73, 16.51, 36.05], [4.04, 16.51, 35.75], [0.28, 14.73, 34.95], [2.75, 14.73, 34.51], [1.55, 16.51, 33.76], [4.18, 16.51, 33.45], [0.92, 14.74, 32.55], [3.54, 14.73, 32.24], [2.34, 16.51, 31.51], [4.82, 16.51, 31.05], [1.06, 14.72, 30.25], [3.37, 14.77, 29.98], [1.72, 16.52, 29.13], [4.09, 16.53, 28.79], [0.32, 14.75, 27.94], [2.78, 14.81, 27.62], [1.52, 16.64, 26.9], [4.15, 16.58, 26.5], [1.05, 0.53, 39.38], [3.63, 0.54, 39.2], [2.33, 2.31, 38.43], [4.77, 2.31, 38.08], [1.01, 0.54, 37.17], [3.38, 0.54, 36.9], [1.73, 2.31, 36.05], [4.04, 2.31, 35.75], [0.28, 0.54, 34.95], [2.75, 0.54, 34.51], [1.55, 2.31, 33.76], [4.18, 2.31, 33.45], [0.92, 0.54, 32.55], [3.54, 0.54, 32.24], [2.35, 2.32, 31.49], [4.83, 2.33, 31.07], [1.05, 0.55, 30.27], [3.37, 0.52, 30.01], [1.72, 2.32, 29.12], [4.06, 2.3, 28.92], [0.33, 0.59, 27.94], [2.84, 0.58, 27.66], [1.51, 2.2, 26.78], [4.05, 2.4, 26.65], [1.05, 4.08, 39.38], [3.63, 4.09, 39.2], [2.33, 5.86, 38.43], [4.77, 5.86, 38.08], [1.01, 4.09, 37.17], [3.38, 4.09, 36.9], [1.73, 5.86, 36.05], [4.04, 5.86, 35.75], [0.28, 4.09, 34.95], [2.75, 4.09, 34.51], [1.55, 5.86, 33.76], [4.18, 5.86, 33.45], [0.92, 4.09, 32.55], [3.54, 4.09, 32.24], [2.33, 5.87, 31.47], [4.79, 5.87, 31.02], [1.07, 4.11, 30.26], [3.36, 4.13, 29.97], [1.67, 5.87, 29.03], [3.97, 5.84, 28.62], [0.27, 4.03, 28.03], [2.65, 4.06, 27.6], [1.45, 5.75, 26.77], [4.21, 5.54, 26.3], [1.05, 7.63, 39.38], [3.63, 7.64, 39.2], [2.33, 9.41, 38.43], [4.77, 9.41, 38.08], [1.01, 7.64, 37.17], [3.38, 7.64, 36.9], [1.73, 9.41, 36.05], [4.04, 9.41, 35.75], [0.28, 7.64, 34.95], [2.75, 7.64, 34.51], [1.55, 9.41, 33.76], [4.18, 9.41, 33.45], [0.92, 7.64, 32.55], [3.54, 7.64, 32.24], [2.35, 9.4, 31.46], [4.82, 9.4, 31.04], [1.04, 7.62, 30.24], [3.35, 7.58, 29.89], [1.7, 9.37, 29.05], [4.06, 9.37, 28.86], [0.23, 7.58, 27.85], [2.76, 7.56, 27.21], [1.39, 9.32, 26.83], [4.15, 9.63, 26.62]], "relaxed_positions_A": [[4.9, 4.91, 6.71], [2.43, 1.01, 6.7], [2.08, 4.94, 6.84], [4.54, 0.98, 6.84], [2.52, 3.93, 8.38], [0.05, 1.99, 8.38], [4.42, 3.79, 8.34], [1.95, 2.12, 8.34], [4.92, 4.88, 10.05], [2.45, 1.04, 10.04], [2.15, 4.83, 10.07], [4.62, 1.09, 10.07], [2.56, 3.9, 11.71], [0.09, 2.01, 11.71], [4.44, 3.78, 11.71], [1.97, 2.13, 11.71], [4.93, 4.88, 13.37], [2.46, 1.04, 13.37], [2.16, 4.83, 13.37], [4.63, 1.09, 13.37], [2.56, 3.9, 15.03], [0.09, 2.01, 15.03], [4.44, 3.78, 15.03], [1.97, 2.13, 15.03], [4.93, 4.88, 16.69], [2.46, 1.04, 16.69], [2.16, 4.83, 16.69], [4.63, 1.09, 16.69], [2.56, 3.9, 18.35], [0.09, 2.01, 18.35], [4.44, 3.78, 18.35], [1.97, 2.13, 18.35], [4.93, 4.88, 20.01], [2.46, 1.04, 20.01], [2.16, 4.83, 20.01], [4.63, 1.09, 20.01], [2.56, 3.93, 21.69], [0.09, 2.06, 21.61], [4.45, 3.83, 21.73], [1.97, 2.13, 21.7], [4.9, 4.94, 23.46], [2.42, 1.01, 23.37], [2.14, 4.89, 23.32], [4.55, 1.09, 23.2], [2.5, 4.01, 24.97], [0.03, 2.11, 24.66], [4.33, 3.8, 25.18], [1.84, 2.25, 24.93], [4.9, 10.83, 6.71], [2.43, 6.93, 6.7], [2.08, 10.85, 6.84], [4.54, 6.9, 6.84], [2.52, 9.85, 8.38], [0.05, 7.9, 8.38], [4.42, 9.71, 8.34], [1.95, 8.04, 8.34], [4.92, 10.79, 10.05], [2.45, 6.95, 10.04], [2.15, 10.75, 10.07], [4.62, 7.0, 10.07], [2.56, 9.82, 11.71], [0.09, 7.93, 11.71], [4.44, 9.7, 11.71], [1.97, 8.05, 11.71], [4.93, 10.79, 13.37], [2.46, 6.95, 13.37], [2.16, 10.75, 13.37], [4.63, 7.0, 13.37], [2.56, 9.82, 15.03], [0.09, 7.93, 15.03], [4.44, 9.7, 15.03], [1.97, 8.05, 15.03], [4.93, 10.79, 16.69], [2.46, 6.95, 16.69], [2.16, 10.75, 16.69], [4.63, 7.0, 16.69], [2.56, 9.82, 18.35], [0.09, 7.93, 18.35], [4.44, 9.7, 18.35], [1.97, 8.05, 18.35], [4.93, 10.79, 20.01], [2.46, 6.95, 20.01], [2.16, 10.75, 20.01], [4.63, 7.0, 20.01], [2.57, 9.77, 21.62], [0.1, 7.9, 21.69], [4.45, 9.68, 21.64], [2.0, 7.99, 21.76], [4.93, 10.75, 23.32], [2.46, 7.0, 23.55], [2.13, 10.74, 23.22], [4.62, 6.98, 23.32], [2.61, 9.89, 24.78], [4.92, 7.71, 25.13], [4.38, 9.46, 24.75], [1.87, 8.24, 25.33], [4.9, 16.74, 6.71], [2.43, 12.84, 6.7], [2.08, 16.77, 6.84], [4.54, 12.81, 6.84], [2.52, 15.76, 8.38], [0.05, 13.82, 8.38], [4.42, 15.62, 8.34], [1.95, 13.96, 8.34], [4.92, 16.71, 10.05], [2.45, 12.87, 10.04], [2.15, 16.66, 10.07], [4.62, 12.92, 10.07], [2.56, 15.73, 11.71], [0.09, 13.84, 11.71], [4.44, 15.62, 11.71], [1.97, 13.96, 11.71], [4.93, 16.71, 13.37], [2.46, 12.87, 13.37], [2.16, 16.66, 13.37], [4.63, 12.92, 13.37], [2.56, 15.73, 15.03], [0.09, 13.84, 15.03], [4.44, 15.62, 15.03], [1.97, 13.96, 15.03], [4.93, 16.71, 16.69], [2.46, 12.87, 16.69], [2.16, 16.66, 16.69], [4.63, 12.92, 16.69], [2.56, 15.73, 18.35], [0.09, 13.84, 18.35], [4.44, 15.62, 18.35], [1.97, 13.96, 18.35], [4.93, 16.71, 20.01], [2.46, 12.87, 20.01], [2.16, 16.66, 20.01], [4.63, 12.92, 20.01], [2.55, 15.72, 21.64], [0.08, 13.85, 21.63], [4.43, 15.62, 21.67], [1.96, 13.96, 21.67], [4.89, 16.73, 23.33], [2.45, 12.81, 23.29], [2.1, 16.65, 23.27], [4.57, 12.88, 23.2], [2.49, 15.6, 24.81], [-0.01, 13.84, 24.78], [4.33, 15.56, 24.88], [1.86, 13.83, 24.97], [1.05, 11.18, 39.43], [3.62, 11.18, 39.26], [2.32, 12.95, 38.48], [4.77, 12.95, 38.13], [1.0, 11.18, 37.23], [3.37, 11.18, 36.96], [1.72, 12.95, 36.1], [4.03, 12.95, 35.81], [0.27, 11.18, 35.0], [2.74, 11.18, 34.57], [1.54, 12.95, 33.81], [4.17, 12.95, 33.51], [0.91, 11.18, 32.6], [3.54, 11.18, 32.3], [2.32, 12.95, 31.51], [4.8, 12.95, 31.1], [1.1, 11.17, 30.29], [3.35, 11.18, 29.97], [1.74, 12.99, 29.07], [4.11, 13.02, 28.92], [0.26, 11.2, 28.13], [2.53, 11.18, 27.47], [1.57, 13.09, 26.64], [4.08, 12.77, 26.72], [1.05, 14.73, 39.43], [3.62, 14.73, 39.26], [2.32, 16.5, 38.48], [4.77, 16.5, 38.13], [1.0, 14.73, 37.23], [3.37, 14.73, 36.96], [1.72, 16.5, 36.1], [4.03, 16.5, 35.81], [0.27, 14.73, 35.0], [2.74, 14.73, 34.57], [1.54, 16.5, 33.81], [4.17, 16.5, 33.51], [0.91, 14.73, 32.6], [3.54, 14.73, 32.3], [2.32, 16.5, 31.56], [4.79, 16.5, 31.09], [1.03, 14.72, 30.28], [3.34, 14.77, 30.04], [1.73, 16.51, 29.15], [4.12, 16.51, 28.8], [0.39, 14.73, 27.9], [2.86, 14.73, 27.68], [1.58, 16.61, 26.92], [4.19, 16.57, 26.5], [1.05, 0.53, 39.43], [3.62, 0.53, 39.26], [2.32, 2.3, 38.48], [4.77, 2.31, 38.13], [1.0, 0.53, 37.23], [3.37, 0.53, 36.96], [1.72, 2.31, 36.1], [4.03, 2.31, 35.81], [0.27, 0.53, 35.0], [2.74, 0.53, 34.57], [1.54, 2.3, 33.81], [4.17, 2.3, 33.51], [0.91, 0.53, 32.6], [3.54, 0.53, 32.3], [2.33, 2.32, 31.52], [4.8, 2.32, 31.11], [1.03, 0.53, 30.29], [3.34, 0.5, 30.06], [1.74, 2.29, 29.13], [4.1, 2.28, 28.95], [0.4, 0.57, 27.9], [2.9, 0.57, 27.7], [1.61, 2.17, 26.73], [4.12, 2.39, 26.71], [1.05, 4.08, 39.43], [3.62, 4.08, 39.26], [2.32, 5.85, 38.48], [4.77, 5.86, 38.13], [1.0, 4.08, 37.23], [3.37, 4.08, 36.96], [1.72, 5.86, 36.1], [4.03, 5.85, 35.81], [0.27, 4.08, 35.0], [2.74, 4.08, 34.57], [1.54, 5.85, 33.81], [4.17, 5.85, 33.51], [0.91, 4.08, 32.6], [3.54, 4.08, 32.3], [2.32, 5.86, 31.51], [4.78, 5.86, 31.06], [1.09, 4.1, 30.3], [3.38, 4.12, 29.99], [1.68, 5.88, 29.07], [3.97, 5.84, 28.62], [0.31, 4.03, 28.06], [2.66, 4.03, 27.62], [1.46, 5.74, 26.8], [4.25, 5.53, 26.3], [1.05, 7.63, 39.43], [3.62, 7.63, 39.26], [2.32, 9.4, 38.48], [4.77, 9.4, 38.13], [1.0, 7.63, 37.23], [3.37, 7.63, 36.96], [1.72, 9.4, 36.1], [4.03, 9.4, 35.81], [0.27, 7.63, 35.0], [2.74, 7.63, 34.57], [1.54, 9.4, 33.81], [4.17, 9.4, 33.51], [0.91, 7.63, 32.6], [3.54, 7.63, 32.3], [2.33, 9.4, 31.51], [4.78, 9.4, 31.06], [1.04, 7.62, 30.29], [3.37, 7.58, 29.94], [1.7, 9.35, 29.08], [3.99, 9.37, 28.79], [0.26, 7.59, 27.88], [2.76, 7.55, 27.14], [1.41, 9.32, 26.85], [4.23, 9.77, 26.6]], "largest_force_eV_per_A": 0.076}, "notes_on_the_results": {"warnings": ["Co₂Si relaxed to a volume 6% under that of the measured structure from which it started."]}, "run_times": ["structure search with the learned potential PET-MAD and D3 (264 atoms): 552 s on 16 vCPUs (Intel Xeon).", "r²SCAN+rVV10 potentials and edges of a bulk crystal in our DFT code (8 atoms): 4 s on 16 vCPUs (AMD EPYC).", "HSE06 band edges of a bulk crystal in our DFT code (8 atoms): 5 s on 16 vCPUs (AMD EPYC).", "r²SCAN+rVV10 relaxation of a slab in our DFT code, 5 runs (120 to 264 atoms): 145 to 2,275 s each on 16 vCPUs (AMD EPYC, Intel Xeon).", "r²SCAN+rVV10 single point of a slab in our DFT code, 2 runs (264 atoms): 427 to 1,020 s each on 60 vCPUs (AMD EPYC, Intel Xeon).", "r²SCAN+rVV10 single point of a slab in our DFT code, 3 runs (120 to 144 atoms): 81 to 117 s each on 16 vCPUs (AMD EPYC)."]}